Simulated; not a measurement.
{"property": "how strain changes a hop's barrier", "host": "fluorite-type CaF2", "formula": "CaF2", "defect": "an interstitial N", "symbol": "N_i", "method": "Plane-wave PAW DFT, in a supercell of 120 sites with one k-point away from Γ, Gaussian smearing of 0.01 eV and no symmetry, at 0 K and without vibrations, dispersion or spin–orbit coupling. The starts are the lowest form and the highest saddle of the lowest path for long-range travel that a search with elastic bands had found in r²SCAN, without strain and with an older build. r²SCAN relaxed the atoms to 0.005 eV/Å without strain, and to 0.01 at each strain of the series. The saddle, to twice those forces, came from a minimum-mode search that tested its curvature and order once but not its ends, and was mostly followed by relaxations across that mode and our own Newton steps along it. HSE06 and PBEsol each moved the atoms again, without strain. Each method has its own lattice and elastic constants, and its cutoff's middle is 570 eV in r²SCAN, 510 eV in HSE06 and 510 eV in PBEsol. Each relaxed cell was searched for lower electronic states, with an open shell's net spin held. A strained one starts from the unstrained structure and magnetic order, so another form may come lower under strain. Dipoles come from the stress less the perfect supercell's, averaged over the defect's own symmetry. Charged formation energies have Kumagai and Oba's correction, with r²SCAN's static permittivity and its slope in the strain. Their dipoles take the band edge's own slope, in place of the program's estimated offset. A barrier is a plain difference of energies.", "known_error": "This kind missed its check against measurements. The main methods missed five measured migration volumes, all small, by 93% of their mean size on average. Only one was in a host with a gap, germanium, where r²SCAN has the right sign but over twice the size. No saddle's anisotropy was checked. A migration volume can depend on the supercell's size, mostly in oxides and Ge. In r²SCAN a larger supercell changed 13 of 77 migration volumes by over 10% and 0.5 Å³, with a median of 19% among those. Ten of them were among the 32 in oxides, and two among the five in Ge.", "definitions": "Strain and stress are positive in tension. The conventional cell's a lies along x and its b in the plane of x and y, and tensors are listed as xx, yy, zz, yz, xz and xy. The elastic dipole is minus the formation energy's slope in the strain, with the atoms' chemical potentials fixed. The relaxation volume is that energy's slope in the pressure, where 1 Å³ is 6.24 meV/GPa. It's the crystal's change of volume at a fixed number of sites. An atom's listed neighbours are only its nearest, and may leave out bonds that are over about a tenth longer. A charged defect's values depend on where its electrons go, and have the Fermi level tied to the valence band's top unless they name the conduction band. Where a strain splits either edge, dipoles and slopes take its mean. The barrier is the saddle's energy over the lowest form's, which needn't lie beside it, and leaves out the defect's formation. The migration dipole is the saddle's less the mean over the lowest form's orientations, and a positive migration volume means that pressure raises the barrier. Under biaxial strain the crystal is a film on the named plane with a free face, and under uniaxial stress a bar along the named direction with free sides, both by linear elasticity. Slopes are for the printed orientation under each equivalent plane or direction. The series takes at each sign the one that lowers the energy most, as if the defect could turn, and does so for the form and the saddle separately, so it gives the easiest copy of this hop, which needn't be enough for long-range travel. The barrier's slopes hold only while a strain splits the lowest form's orientations by less than kT.", "notes": ["This charge needn't be the stable one at a given Fermi level.", "All the methods share a supercell and k-point that needn't have the host's symmetry. Where an unpaired electron has nearly equal orbitals to choose from, that can pick one or turn the dipole."], "host_crystal": {"space_group": "Fm-3m", "a_b_c_Å": {"r²SCAN": [5.438, 5.438, 5.438], "HSE06": [5.468, 5.468, 5.468], "PBEsol": [5.42, 5.42, 5.42]}, "volume_per_atom_Å3": {"r²SCAN": 13.4, "HSE06": 13.62, "PBEsol": 13.27}, "bulk_modulus_GPa": {"r²SCAN": 89, "HSE06": 83, "PBEsol": 86}, "elastic_constants_in_r²SCAN_GPa": {"C11": 172, "C12": 48, "C44": 35}, "band_gap_eV": {"r²SCAN": 8.03, "HSE06": 9.34, "PBEsol": 7.24}, "gap_under_pressure_meV_per_GPa": {"r²SCAN": 67.1, "HSE06": 76.0, "PBEsol": 67.5}}, "lowest_form": {"charge": 1, "net_spin_μB": 2, "structure_in_r²SCAN": {"point_group_within_0.04_Å": "3m", "in_words": "One N lies between the sites, with 1 F at 1.40 Å. The host's other largest moves are F by 0.43 Å. The largest moments, in μB, are 1.48 on N and 0.17 on F.", "nearest_atoms_Å": ["N 0.00 0.00 0.00", "F 0.81 -0.81 0.81"]}, "Bader_charges_and_volumes_in_r²SCAN": "N +0.26 e and 9.8 Å³; the perfect host's Ca +1.69 e and 11.3 Å³; the perfect host's F -0.85 e and 14.4 Å³", "elastic_dipole_eV": {"r²SCAN": [6.8, 6.8, 6.8, 1.5, -1.5, 1.5], "HSE06": [7.1, 7.1, 7.1, 1.5, -1.5, 1.5], "PBEsol": [6.4, 6.4, 6.4, 1.3, -1.3, 1.3]}, "relaxation_volume_Å3": {"r²SCAN": 12.2, "HSE06": 13.6, "PBEsol": 11.9}, "relaxation_volume_with_the_Fermi_level_at_the_conduction_band_Å3": {"r²SCAN": 22.9, "HSE06": 25.8, "PBEsol": 22.8}}, "saddle": {"charge": 1, "net_spin_μB": 2, "structure_in_r²SCAN": {"point_group_within_0.04_Å": "-3m", "in_words": "One N lies between the sites, with 2 F at 1.86 Å. The host's other largest moves are F by 0.50 Å and F by 0.50 Å. The largest moments, in μB, are 1.60 on N.", "nearest_atoms_Å": ["N 0.00 0.00 0.00", "F 1.08 -1.07 -1.07", "F -1.08 1.07 1.07"]}, "Bader_charges_and_volumes_in_r²SCAN": "N +0.24 e and 9.4 Å³", "elastic_dipole_eV": {"r²SCAN": [6.4, 6.4, 6.4, -1.4, 1.4, 1.4], "HSE06": [6.8, 6.8, 6.8, -1.3, 1.3, 1.3], "PBEsol": [6.2, 6.2, 6.2, -1.3, 1.3, 1.3]}, "relaxation_volume_Å3": {"r²SCAN": 11.5, "HSE06": 13.1, "PBEsol": 11.5}, "relaxation_volume_with_the_Fermi_level_at_the_conduction_band_Å3": {"r²SCAN": 22.2, "HSE06": 25.3, "PBEsol": 22.3}}, "hop": {"largest_moves_between_its_ends": "N by (-0.6, 0.6, 0.6) Å", "barrier_eV": {"r²SCAN": 0.68, "HSE06": 0.97, "PBEsol": 0.59}, "migration_dipole_eV": {"r²SCAN": [-0.4, -0.4, -0.4, -1.4, 1.4, 1.4], "HSE06": [-0.2, -0.2, -0.2, -1.3, 1.3, 1.3], "PBEsol": [-0.2, -0.2, -0.2, -1.3, 1.3, 1.3]}, "migration_volume_Å3": {"r²SCAN": -0.6, "HSE06": -0.4, "PBEsol": -0.4}, "slopes_of_the_barrier": {"meV_per_%_of_biaxial_strain": {"(0 0 1), (0 1 0), (1 0 0)": {"r²SCAN": 5, "HSE06": 3, "PBEsol": 3}}, "meV_per_%_of_strain_under_uniaxial_stress": {"[1 1 0], [1 0 1], [0 1 -1]": {"r²SCAN": -20, "HSE06": -18, "PBEsol": -18}, "[1 -1 0], [1 0 -1], [0 1 1]": {"r²SCAN": 23, "HSE06": 20, "PBEsol": 20}}}, "classical_rates_with_an_assumed_prefactor_of_1e13_per_s": {"at_400_°C": {"log10_of_hops_per_s": {"r²SCAN": 7.9, "HSE06": 5.8, "PBEsol": 8.5}, "factor_at_1_GPa_of_pressure": {"r²SCAN": 1.1, "HSE06": 1.0, "PBEsol": 1.0}, "range_of_the_methods_in_decades": 2.8}}}, "agreement_of_the_methods": "Each of the defect's volumes and slopes has 3 methods. Of the 7 that aren't close to zero, they agree on every sign, and their range is a median 12% of the largest size.", "series_in_r²SCAN": {"hydrostatic_pressure": {"volume_change_%": [-1.5, 0.0, 1.5], "pressure_GPa": [1.39, 0.0, -1.29], "lowest_form": {"mean_distance_from_N_to_its_1_nearest_F_Å": [1.403, 1.401, 1.399]}, "saddle": {"mean_distance_from_N_to_its_2_nearest_F_Å": [1.863, 1.856, 1.851]}, "barrier_eV": [0.674, 0.68, 0.685]}, "biaxial_strain_on_(0 0 1)_unless_another_is_named": {"strain_%": [-2.0, -1.0, 0.0, 1.0, 2.0], "stress_GPa": [-4.1, -1.99, 0.0, 1.87, 3.64], "volume_change_per_unit_strain": 1.44, "lowest_form": {"mean_distance_from_N_to_its_1_nearest_F_Å": [1.405, 1.403, 1.401, 1.399, 1.396]}, "saddle": {"mean_distance_from_N_to_its_2_nearest_F_Å": [1.867, 1.862, 1.856, 1.851, 1.845]}, "barrier_eV": [0.671, 0.675, 0.68, 0.685, 0.689]}, "uniaxial_stress_along_[1 1 0]_unless_another_is_named": {"strain_%": [-1.0, 0.0, 1.0], "stress_GPa": [-1.04, 0.0, 1.02], "volume_change_per_unit_strain": 0.38, "lowest_form": {"direction": ["[1 -1 0]", null, "[1 1 0]"], "mean_distance_from_N_to_its_1_nearest_F_Å": [1.401, 1.401, 1.399]}, "saddle": {"direction": ["[1 -1 0]", null, "[1 1 0]"], "mean_distance_from_N_to_its_2_nearest_F_Å": [1.857, 1.856, 1.854]}, "barrier_eV": [0.678, 0.68, 0.681]}}, "run_times": ["r²SCAN relaxation and search for lower states of the perfect supercell, in the DFT code (120 atoms): 142 s on 8 vCPUs (AMD EPYC).", "r²SCAN relaxation and search for lower states, in the DFT code (121 atoms): 290 s on 8 vCPUs (AMD EPYC 9755).", "r²SCAN relaxations and searches for lower states under strain of the perfect supercell, in the DFT code, 4 runs (120 atoms): 189 to 354 s each on 8 vCPUs (AMD EPYC).", "r²SCAN relaxations and searches for lower states under strain, in the DFT code (121 atoms): 1,729 s on 8 vCPUs (AMD EPYC 9755).", "r²SCAN saddle search and search for lower states, in the DFT code (121 atoms): 1,628 s on 8 vCPUs (AMD EPYC 9755).", "r²SCAN saddle searches and searches for lower states under strain, in the DFT code (121 atoms): 1,706 s on 8 vCPUs (AMD EPYC 9755).", "HSE06 relaxation and search for lower states of the perfect supercell, in the DFT code (120 atoms): 22 s on one H200.", "HSE06 relaxation and search for lower states, in the DFT code (121 atoms): 28 s on one H100.", "HSE06 saddle search and search for lower states, in the DFT code (121 atoms): 28 s on one H100.", "PBEsol relaxation and search for lower states of the perfect supercell, in the DFT code (120 atoms): 75 s on 8 vCPUs (AMD EPYC).", "PBEsol relaxation and search for lower states, in the DFT code (121 atoms): 158 s on 8 vCPUs (AMD EPYC 9755).", "PBEsol saddle search and search for lower states, in the DFT code (121 atoms): 108 s on 8 vCPUs (AMD EPYC 9755)."]}